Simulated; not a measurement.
{"formula": "As", "space_group": "R-3m", "property": "plasma frequency and Fermi velocity", "method": {"name": "r²SCAN+rVV10", "program": "The DFT code and BoltzTraP2 26.3.1", "known_error": "In our tests on 28 metals, its plasma frequencies missed the measured ones by 13% in the median and were mostly too high, most of all in the magnets Fe and FeSn, at 1.7 and 2.6 times the measured."}, "caution": "Some of these results are doubtful; see the notes after them.", "structure": {"cell": {"a": 3.76, "c": 10.75}, "sites": [["As", "6c", 0, 0, 0.2259]], "relaxed_in": "r²SCAN+rVV10", "starting_structure": "a measured one from the Crystallography Open Database"}, "values": {"plasma_frequency_eV": null, "rms_fermi_velocity_1e5_m_per_s": null, "resistivity_times_mean_free_path_1e-16_ohm_m2": null}, "ground_state": {"method": "r²SCAN+rVV10", "program": "dft", "energy_above_hull_meV_per_atom": 0, "magnetic_order": "none"}, "notes_on_the_results": {"notes": ["BoltzTraP2 interpolated the bands from 1144 irreducible k-points. The sums over the Fermi surface are at 300 K, without spin–orbit coupling. The plasma frequency is Drude's, unscreened. All electrons are taken to have one mean free path λ, which isn't calculated. Correlations that make electrons heavier are left out. The figures below failed a check, so they are only a guide, and aren't given as values.", "The plasma frequency is 2.57 eV in the ab plane and 2.44 along c, with a root mean square of 2.52. The root-mean-square velocity is 7.56 × 10⁵ m/s.", "The resistivity times λ is 58.1 × 10⁻¹⁶ Ω m² in the ab plane and 64.2 along c, with a harmonic mean of 60.0.", "These figures aren't settled: between the two densest k-meshes that were used, the lowest, the middle and the highest plasma frequency differ by 0.16, 0.39 and 0.39 eV, and their root mean square by 12%.", "These figures fail our check of the slopes at some points, where the interpolated ones are about 10% too shallow."]}, "run_times": {"this_property": ["r²SCAN+rVV10 single point with band energies, 5 runs (2 atoms, 11×11×11 k-mesh): from 3 s (bands at 189 k-points) to 17 s (bands at 1,144 k-points) on 4 vCPUs, summing to 44 s.", "BoltzTraP2, band interpolation and Boltzmann transport, 3 runs (2 atoms, 3 bands): from 6 s (189 irreducible k-points) to 10 s (1,144 irreducible k-points) on 4 vCPUs (Intel Xeon), summing to 23 s.", "Together these used 4.5 vCPU-minutes."]}}